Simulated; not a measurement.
{"formula": "ScMnRhPt", "space_group": "F-43m", "property": "plasma frequency and Fermi velocity", "method": {"name": "r²SCAN", "program": "The DFT code and BoltzTraP2 26.3.1", "known_error": "In our tests on 28 metals, its plasma frequencies missed the measured ones by 13% in the median and were mostly too high, most of all in the magnets Fe and FeSn, at 1.7 and 2.6 times the measured."}, "notes": ["BoltzTraP2 interpolated the bands from 286 irreducible k-points. The sums over the Fermi surface are at 300 K, without spin–orbit coupling. The plasma frequency is Drude's, unscreened. All electrons are taken to have one mean free path λ, which isn't calculated. Correlations that make electrons heavier are left out.", "These are the figures of the magnetic order that is given, and can change much with that order.", "The remaining notes are on the crystal's structure and ground state.", "r²SCAN can give a metal moments that are too large, or that the real one lacks, and can choose the wrong order."], "values": {"plasma_frequency_eV": 4.28, "rms_fermi_velocity_1e5_m_per_s": 5.34, "resistivity_times_mean_free_path_1e-16_ohm_m2": 15.7, "spin_polarisation_of_current_percent": 42}, "structure": {"cell": {"a": 6.319}, "sites": [["Sc", "4a", 0, 0, 0], ["Mn", "4b", 0.5, 0.5, 0.5], ["Rh", "4c", 0.25, 0.25, 0.25], ["Pt", "4d", 0.75, 0.75, 0.75]], "relaxed_in": "r²SCAN", "starting_structure": "a calculated one from the Alexandria database"}, "ground_state": {"method": "r²SCAN", "program": "dft", "energy_above_hull_meV_per_atom": 14, "magnetic_order": "ferromagnetic"}, "notes_on_the_results": {"notes": ["The mean plasma frequency is 3.61 eV for the majority spin and 2.29 eV for the minority spin, which add in squares. In these sums the two spins have 0.28 and 0.11 states per eV and atom, with root-mean-square velocities of 5.28 and 5.47 × 10⁵ m/s. With one relaxation time, the current's spin polarisation is 42%, in favour of the majority spin."]}, "run_times": {"this_property": ["r²SCAN single point with band energies, 3 runs (4 atoms, 15×15×15 k-mesh, spin-polarised): from 19 s (bands at 56 k-points) to 31 s (bands at 286 k-points) on 4 vCPUs (AMD EPYC), summing to 73 s.", "r²SCAN single point with band energies, 2 runs (4 atoms, 15×15×15 k-mesh, bands at 320 k-points, spin-polarised): 14 s each on 16 vCPUs (AMD EPYC).", "BoltzTraP2, band interpolation and Boltzmann transport, 3 runs (4 atoms): from 14 s (7 bands, 56 irreducible k-points) to 20 s (8 bands, 286 irreducible k-points) on 4 vCPUs (AMD EPYC), summing to 49 s.", "Together these used 16 vCPU-minutes."]}}